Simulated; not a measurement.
{"formula": "Sr2Ag15Zn2", "space_group": "R-3m", "property": "relaxed structure and formation energy", "method": {"name": "r²SCAN", "program": "dft", "known_error": "On alloys and other crystals with few anions or none in our tests, it missed measured formation enthalpies by 0.05 eV per atom and volumes by 1.5% on average. Its competing phases and elements may have used any of our builds. Put on one zero, their energies agreed within 0.13 meV per atom in nine of ten, but about one magnetic run in fifty ended in another state."}, "notes": ["A learned potential took the relaxation's first steps, and DFT finished it. No distortion of lower symmetry was looked for, except any that an order of spins or orbitals brings, so the crystal may be unstable against one.", "The hull is built from a list of measured and predicted phases of these elements, in the same method. Most of those were relaxed by a learned potential and then loosely by DFT, which in a few left the potential's cell as it was.", "In our tests the cohesive energies of 22 transition metals missed by 0.4 eV per atom on average, and a compound carries its elements' errors in proportion.", "The states at the Fermi level are averaged over about 0.1 eV.", "A label such as Ag1 counts that element's sites, in the structure's order.", "The formation energy is relative to fcc Sr (ferromagnetic in r²SCAN, unlike the real metal; the moments lower that metal by about 8 meV per Sr atom), fcc Ag and hcp Zn.", "Our list of phases has no other structure of this formula, so none was compared."], "values": {"formation_energy_eV_per_atom": -0.09, "energy_above_hull_meV_per_atom": 43, "cohesive_energy_eV_per_atom": 2.7, "band_gap_eV": 0.0, "states_at_fermi_level_per_eV_per_atom": 0.33, "unenhanced_sommerfeld_coefficient_mJ_per_K2_per_mol_of_atoms": 0.78, "density_g_per_cm3": 8.46, "volume_Å3_per_atom": 19.87, "magnetic_order": "none", "dimensions_of_bonding": 3, "is_polar": false, "nearest_neighbours_Å": {"Zn–Zn": 2.64, "Ag–Ag": 2.77, "Sr–Ag": 3.38}, "neighbours": {"Sr": "18 Ag at 3.38 to 3.72 Å and 1 Zn at 3.50 Å", "Ag1": "8 Ag (4 at 2.77 and 4 at 2.78 Å), 2 Zn at 2.96 Å and 2 Sr at 3.72 Å [icosahedron]", "Ag2": "8 Ag at 2.77 to 2.92 Å, 2 Zn at 3.17 Å and 2 Sr at 3.38 Å", "Ag3": "8 Ag at 2.78 to 2.92 Å, 1 Zn at 3.02 Å and 3 Sr (1 at 3.47, 1 at 3.59 and 1 at 3.69 Å) [distorted icosahedron]", "Zn": "1 Zn at 2.64 Å, 12 Ag (3 at 2.96, 3 at 3.02 and 6 at 3.17 Å) and 1 Sr at 3.50 Å"}, "lowest_mixture_of_other_formulas": [{"formula": "SrAg9Zn3", "space_group": "C2/m", "share_of_atoms": 0.456, "formation_energy_eV_per_atom": -0.123, "structure_is_from": "Alexandria"}, {"formula": "SrAg5", "space_group": "P6/mmm", "share_of_atoms": 0.421, "formation_energy_eV_per_atom": -0.181, "structure_is_from": "the Materials Project"}, {"formula": "Ag", "share_of_atoms": 0.123}], "energy_above_that_mixture_meV_per_atom": 43}, "structure": {"cell": {"a": 9.623, "c": 14.123}, "sites": [["Sr", "6c", 0, 0, 0.3416], ["Ag", "9d", 0.5, 0, 0.5], ["Ag", "18f", 0.2993, 0, 0], ["Ag", "18h", 0.1658, 0.8342, 0.1791], ["Zn", "6c", 0, 0, 0.0936]], "relaxed_in": "r²SCAN", "before_relaxation": {"source": "a calculated one from the Alexandria database", "space_group": "R-3m", "cell": {"a": 9.732, "c": 14.267}, "sites": [["Sr", "6c", 0, 0, 0.3411], ["Ag", "9d", 0.5, 0, 0.5], ["Ag", "18f", 0.3004, 0, 0], ["Ag", "18h", 0.1662, 0.8338, 0.1788], ["Zn", "6c", 0, 0, 0.0948]]}}, "notes_on_the_results": {"notes": ["No lower state came from starting with parallel spins."]}, "run_times": {"relaxation_and_ground_state": ["The learned potential PET-MAD, first guess at the structure, which DFT may not use (19 atoms): 12 s on 4 vCPUs (AMD EPYC).", "r²SCAN single point, 2 runs (19 atoms): 18 s (108 k-points, light settings) and 21 s (32 k-points, spin-polarised) on 4 vCPUs (Intel Xeon).", "r²SCAN single point, 3 runs (19 atoms): from 19 s (256 k-points) to 23 s (108 k-points, spin-polarised, light settings) on 16 vCPUs (Intel Xeon), summing to 61 s.", "r²SCAN relaxation, 2 runs (19 atoms): 7 s (108 k-points, 5 steps) and 12 s (256 k-points, 4 steps) on 16 vCPUs (AMD EPYC).", "r²SCAN single point with band energies (19 atoms, 112 k-points, bands at 101 k-points): 40 s on 16 vCPUs (Intel Xeon).", "Together these used 35 vCPU-minutes."]}}